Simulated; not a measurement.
{"formula": "Bi2O3", "space_group": "P2_1/c", "property": "band gap under pressure", "method": {"name": "r²SCAN, from cells of slightly less and more volume with the shape and atoms relaxed, at 0 K", "program": "dft", "known_error": "In our tests of r²SCAN on nine mostly stiff crystals without moments, the gap's dE/d ln V was on average 1.0 eV from the measured one and its dE/dP 7 meV per GPa, though a soft crystal's error per GPa can be many times that."}, "notes": ["The slopes leave out spin–orbit coupling, which can change them.", "The remaining notes are on the crystal's structure and ground state.", "With spin–orbit coupling a gap in r²SCAN is usually too narrow, so it needn't be nearer the real one than the gap without."], "values": {"gap_slope_with_pressure_meV_per_GPa": -59.1, "gap_slope_with_log_volume_eV": 2.93, "least_direct_gap_slope_with_log_volume_eV": 2.23, "hydrostatic_bulk_modulus_GPa": 49.5}, "measured": ["The measured bulk modulus is 85.4 GPa, where a natural mineral sample gave 107 GPa, at room temperature, by x-ray diffraction under pressure, on a powder (Pereira et al., arXiv:1402.2200, 2014).", "Crystals usually soften as they warm, so a modulus that is measured at room temperature tends to lie below the true one at 0 K.", "Measured: bulk modulus 85.4 GPa (alpha, monoclinic, powder, 300 K, high-pressure synchrotron XRD)."], "structure": {"cell": {"a": 5.87, "b": 8.222, "c": 7.514, "beta": 112.94}, "sites": [["Bi", "4e", 0.0239, 0.1821, 0.3623], ["Bi", "4e", 0.4589, 0.5419, 0.723], ["O", "4e", 0.232, 0.5288, 0.9911], ["O", "4e", 0.2652, 0.5478, 0.3731], ["O", "4e", 0.277, 0.1963, 0.2084]], "relaxed_in": "r²SCAN", "starting_structure": "a measured one from the Crystallography Open Database"}, "ground_state": {"method": "r²SCAN", "program": "dft", "energy_above_hull_meV_per_atom": 0, "band_gap_eV": 2.76, "band_gap_with_spin_orbit_eV": 2.48, "magnetic_order": "none"}, "notes_on_the_results": {"notes": ["With 2% less and more volume (steps of 0.02 in ln V), and the shape and atoms relaxed, the pressure changes by +1.11 and −0.87 GPa, which is a bulk modulus of 49.5 GPa. Each 1% of volume changes a by 0.07%, b by 0.69% and c by 0.29%, and the angles too.", "The r²SCAN gap changes by −58 meV when squeezed and by +59 meV when stretched, so dE/d ln V is 2.93 eV and dE/dP is −59.1 meV per GPa.", "The least direct gap changes by −42 meV when squeezed and by +47 meV when stretched, so its dE/d ln V is 2.23 eV and its dE/dP is −45.0 meV per GPa.", "The remaining notes are on the crystal's structure and ground state.", "Without spin–orbit coupling, a wide gap in r²SCAN of an oxide of Bi is typically within about 10% of the measured edge of absorption."]}, "run_times": {"this_property": ["r²SCAN relaxation in a fixed cell, 7 runs (20 atoms, 120 k-points): from 19 s (3 steps) to 2.1 min (7 steps) on 16 vCPUs, summing to 7.2 min.", "r²SCAN single point with band energies, 3 runs (20 atoms, 36 k-points, bands at 58 k-points): 6 to 7 s each on 16 vCPUs (AMD EPYC), summing to 20 s.", "Together these used 2.0 vCPU-hours."]}}